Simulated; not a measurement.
{"formula": "Cu3Ge", "space_group": "Imm2", "property": "Bader charges", "method": {"name": "r²SCAN, with Bader's analysis of the density", "program": "our DFT code", "known_error": "In our tests on over 100 crystals, our DFT code's and VASP's mean charges of an element differed by 0.01 e in the median, and by about 0.3 e at most, in perchlorates, where our DFT code's match a calculation with all the electrons."}, "notes": ["A Bader charge is not an oxidation state: in a salt it's usually smaller, and in an alloy it also counts how the atoms share the space.", "Our own script averages the atoms' charges, and gives any maximum of the density on a bond between two like atoms of a non-metal or metalloid to those atoms.", "Electrons between the atoms, as in an electride, count as an atom's unless the density has a maximum there."], "values": {"mean_charges_e": {"Cu": 0.02, "Ge": -0.06}, "mean_basin_volumes_Å3": {"Cu": 11.8, "Ge": 14.7}}, "structure": {"cell": {"a": 2.743, "b": 8.209, "c": 4.439}, "sites": [["Cu", "2a", 0, 0, 0], ["Cu", "4d", 0, 0.2521, 0.3333], ["Ge", "2b", 0, 0.5, 0.9926]], "relaxed_in": "r²SCAN", "starting_structure": "a calculated one from the Alexandria database"}, "ground_state": {"method": "r²SCAN", "program": "our DFT code", "energy_above_hull_meV_per_atom": 77, "magnetic_order": "none"}, "notes_on_the_results": {"notes": ["The remaining notes are on the crystal's structure and ground state.", "Another structure of this formula, one from the Materials Project in space group Pmmn, lies 62 meV per atom below the crystal."]}, "run_times": {"this_property": ["Our DFT code, r²SCAN single point with Bader charges (4 atoms, 4,096 k-points): 49 s on 4 vCPUs (AMD EPYC)."]}}